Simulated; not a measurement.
{"formula": "K2CoP4O12", "space_group": "Cc", "property": "magnetic ground state among collinear orders", "method": {"name": "r²SCAN+U (U = 2.3 eV on Co)", "program": "dft", "known_error": "On oxides and halides with a U in our tests, it told rightly whether a magnet has a net moment or is an antiferromagnet in 158 of 184, missed measured ordered moments by 0.3 μB on average, and gave an order to 10 of 11 that really have none. Its competing phases and elements may have used any of our builds. Put on one zero, their energies agreed within 0.13 meV per atom in nine of ten, but about one magnetic run in fifty ended in another state."}, "notes": ["The moments are spins alone, and a site's is that within a sphere whose radius is about 0.4 of its atom's shortest bond.", "In our tests on oxides, the gap in r²SCAN with a U missed measured ones by 0.5 eV on average, and was about as often too wide as too narrow."], "caution": "Some of these results are doubtful; see the notes after them.", "values": {"magnetic_order": "ferromagnetic", "kind_of_order_is_decided_in_this_method": false, "net_moment_μB_per_formula_unit": 3.0, "magnetisation_T": 0.13, "site_moments_μB": {"Co": 2.64}}, "structure": {"cell": {"a": 11.153, "b": 12.596, "c": 7.635, "beta": 103.28}, "sites": [["K", "4a", 0, 0.1259, 0], ["K", "4a", 0.2036, 0.3653, 0.8429], ["Co", "4a", 0.371, 0.1545, 0.1748], ["P", "4a", 0.0344, 0.1597, 0.4956], ["P", "4a", 0.1892, 0.3108, 0.3463], ["P", "4a", 0.2626, 0.0752, 0.7612], ["P", "4a", 0.4814, 0.0782, 0.6055], ["O", "4a", 0.0041, 0.2364, 0.6284], ["O", "4a", 0.0867, 0.2204, 0.3428], ["O", "4a", 0.1038, 0.4098, 0.2634], ["O", "4a", 0.1508, 0.0902, 0.5912], ["O", "4a", 0.2433, 0.1437, 0.9122], ["O", "4a", 0.2568, 0.3396, 0.5294], ["O", "4a", 0.2608, 0.2796, 0.2105], ["O", "4a", 0.2747, 0.0421, 0.2838], ["O", "4a", 0.3762, 0.125, 0.6943], ["O", "4a", 0.4412, 0.4164, 0.8989], ["O", "4a", 0.4694, 0.0387, 0.0789], ["O", "4a", 0.4905, 0.1504, 0.4536]], "relaxed_in": "r²SCAN+U (U = 2.3 eV on Co)", "starting_structure": "a calculated one from the Materials Project"}, "ground_state": {"method": "r²SCAN+U", "program": "dft", "energy_above_hull_meV_per_atom": 5}, "notes_on_the_results": {"notes": ["The lowest orders that were compared lie within 1 meV per magnetic atom of each other, so in this method the crystal would order only below about 10 K, if at all, unless other pairs of spins couple more strongly.", "The magnetic order is undecided, since the lowest states are too close to rank with confidence. One of them has opposed spins and no net moment, and the values are for another.", "This is the lowest state found from ten collinear starts. The gap depends on the order: in r²SCAN+U and on the same k-points, another state, with opposed spins and no net moment, has a gap that is 0.10 eV wider.", "The electrons with a U may settle in several states, and this is the lowest that a search found in this cell."]}}